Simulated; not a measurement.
{"formula": "Ag2Zn", "space_group": "P-62m", "property": "plasma frequency and Fermi velocity", "method": {"name": "r²SCAN", "program": "The DFT code and BoltzTraP2 26.3.1", "known_error": "In our tests on 28 metals, its plasma frequencies missed the measured ones by 13% in the median and were mostly too high, most of all in the magnets Fe and FeSn, at 1.7 and 2.6 times the measured."}, "notes": ["BoltzTraP2 interpolated the bands from 792 irreducible k-points. The sums over the Fermi surface are at 300 K, without spin–orbit coupling. The plasma frequency is Drude's, unscreened. All electrons are taken to have one mean free path λ, which isn't calculated. Correlations that make electrons heavier are left out."], "caution": "The crystal's structure or ground state is in some doubt; see the notes after the results.", "structure": {"cell": {"a": 7.497, "c": 2.985}, "sites": [["Ag", "3f", 0.371, 0, 0], ["Ag", "3g", 0.7048, 0, 0.5], ["Zn", "1a", 0, 0, 0], ["Zn", "2d", "1/3", "2/3", 0.5]], "relaxed_in": "r²SCAN", "starting_structure": "a calculated one from the Alexandria database"}, "values": {"plasma_frequency_eV": 7.4, "rms_fermi_velocity_1e5_m_per_s": 11.5, "resistivity_times_mean_free_path_1e-16_ohm_m2": 11.0, "lowest_plasma_frequency_eV": 7.17, "highest_plasma_frequency_eV": 7.51, "resistivity_times_mean_free_path_along_best_axis_1e-16_ohm_m2": 10.9, "resistivity_times_mean_free_path_along_worst_axis_1e-16_ohm_m2": 11.3}, "ground_state": {"method": "r²SCAN", "program": "dft", "energy_above_hull_meV_per_atom": 0, "magnetic_order": "none"}, "notes_on_the_results": {"notes": ["The plasma frequency is 7.51 eV in the ab plane and 7.17 along c, with a root mean square of 7.40. On their own k-mesh, these sums have 0.26 states per eV and atom at the Fermi level.", "The resistivity times λ is 10.9 × 10⁻¹⁶ Ω m² in the ab plane and 11.3 along c, with a harmonic mean of 11.0.", "The remaining notes are on the crystal's structure and ground state.", "Only estimates put some other structures of this formula higher, so one may still be lower. They rest partly on a stored DFT result in the DFT code's r²SCAN, and partly on structures that a learned potential relaxed, and DFT didn't."]}, "run_times": {"this_property": ["r²SCAN single point with band energies, 2 runs (9 atoms, 351 k-points): 25 s (bands at 72 k-points) and 33 s (bands at 144 k-points) on 4 vCPUs (AMD EPYC).", "r²SCAN single point with band energies, 5 runs (9 atoms, 351 k-points): from 18 s (bands at 320 k-points) to 46 s (bands at 792 k-points) on 16 vCPUs (AMD EPYC), summing to 2.2 min.", "BoltzTraP2, band interpolation and Boltzmann transport, 4 runs (9 atoms, 7 bands): from 12 s (144 irreducible k-points) to 18 s (792 irreducible k-points) on 4 vCPUs (Intel Xeon), summing to 58 s.", "Together these used 43 vCPU-minutes."]}}